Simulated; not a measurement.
{"what": "the Si 2p, O 1s and Mo 3d XPS lines at a defect", "defect": "Si in place of Mo", "place": "in the electrode's outer plane at interface 1", "stack": "monoclinic HfO₂(010) between Mo(110) electrodes with 5.6 more O per nm²", "model": "The clean cell has 255 atoms and an area of 107 Å², with sides of 10.6 and 10.2 Å. It repeats the electrode and the oxide with no vacuum, so it's a shorted capacitor with two interfaces, whose outer planes of metal are 21.5 Å apart. The electrode is 5 atomic planes of bcc Mo(110). It's strained by +2.5% and −1.0% in the plane, to fit the oxide, which has r²SCAN's lattice. The oxide has 6 O atoms beyond its formula for each interface. From interface 1 to 2, its planes of 8 cations have 14, 16, 16, 16, 16, 16, 16 and 14 O atoms before, between and after them. The learned potential PET-MAD annealed its faces from 2200 K, with springs that kept the electrode whole and the layers from mixing. r²SCAN took the lowest of 3 such stacks, tried 14 local disturbances on it (none of the last round lowered it by over 0.06 eV), and relaxed its atoms and period. It is one model, and a real interface has many structures.", "method": "XPS binding energies by ΔSCF in VASP 6.6.1, with plane waves to 420 eV and PAW potentials, in the meta-GGA r²SCAN, the meta-GGA LAK and the GGA PBEsol, each self-consistent. A binding energy is the total energy with one core electron taken from one atom, less the ground state's, with the atoms held. The valence electrons relax about the hole. The hole is spherical and has no spin, and the other core electrons are frozen, so there are no multiplets, spin–orbit splittings, satellites or widths. The structures were relaxed beforehand in our DFT code's r²SCAN. The runs have the one k-point (¼, ¼, 0), 0.2 eV of Gaussian smearing and no spin. The electron goes to the Fermi level, so the cell stays neutral. The hole's periodic images are removed by this study's own model of a Gaussian charge between grounded plates, with the oxide's calculated optical permittivity. The metal's electrons screen the hole, partly on its own atom, whose gain is counted in the bands within about 1 eV of the Fermi level. Holes are made only in the metal and within about 5.5 Å of it, since in so small a cell a further one and its images can pull the oxide's conduction band down to the Fermi level. The defect has the lowest form that a search found near its site, from starts that were built by rule or proposed by learned potentials. It's named as it was built, and its bonds show what it became. Only a few of the added and near atoms have a hole. Most near ones were picked for a bond to an added atom or for the largest change of their potential in our DFT code, so they aren't typical. The Fermi level sets its charge. Its own images are removed by that model too, with the static permittivity and a charge that is fitted to the far atoms' levels. The PAW files are Hf_sv_GW, Mo_sv, O and Si_GW. Where mixing didn't settle, a run went on by direct minimisation, and any error from FEXCP is that first try's.", "known_errors": "Against measurements, this study's HSE06 values (r²SCAN's at metals) were off on average by 0.32 eV (28.4%) in 55 shifts of atoms at interfaces or defects (with the right sign in 50 of the 51 of 0.3 eV or more), 0.33 eV (12.1%) in 16 shifts between layers (with the right sign in 16 of the 16 of 0.3 eV or more) and 0.42 eV (42% of a typical shift of 1 eV) in 38 lines counted from another element's or from a metal's Fermi level. Our marks are 25% with nine right signs in ten for each of the first two groups, and 0.5 eV for the third. By those, the first misses. Without GeO₂'s values, whose miss led us to change Ge's PAW file, the first group was 0.29 eV (26.6%) off, and the first misses. 49 more measured values have no calculated one. A measured peak's assignment to a bonding is itself often inferred, and some were measured on another shell, as Ga's and Ge's 3d. Of the shifts in the first two groups, Si's 36 were 0.20 eV (10.8%) off; O's 12 were 0.50 eV (32.1%) off. As a test of the frozen core, HSE06's shifts between gas molecules were set against all-electron ΔSCF in PySCF: Si 2p was, on average over 5 shifts, 0.26 eV (12%) too large; O 1s was, on average over 15 shifts, 0.02 eV (1%) off; Mo 3d was, in one shift, 0.33 eV (7%) too large. The oxide's binding energies include this model's interface dipole, and are probably too high: against 18 measurements, such stacks' barriers for electrons in our DFT code's HSE06 were 0.8 eV off on average (25%) with oxidised interfaces and 1.3 eV (42%) with stoichiometric ones, mostly too low. In r²SCAN, in two stacks on Ru, a 4 × 4 mesh of k-points lowered the metal's line by 0.12 to 0.13 eV, which can be most of a metal atom's shift, and six of the oxide's by up to 0.06 eV (6% of a shift of 1 eV). In four stacks, twice the area moved eight of the oxide's lines by −0.07 to +0.12 eV. It raised most those whose hole draws part of an electron into the oxide, as happens where the barrier is low. ", "notes": ["With the defect, 13 bonds beyond the defect's own atoms have formed or broken, so the changes include a rearrangement of the stack."], "conventions": "A shift is positive where the binding energy is higher, and counts from a layer's mean line in the clean stack: O 1s from that of the monoclinic HfO₂(010) and Mo 3d from that of the electrode. A mean line is that of the layer's regular inner atoms, with their mean initial state and the mean screening of up to three of them. In the oxide they are those 3 to 5.5 Å from the metal, which screens them more than it would a thick film, and so unevenly that this zero is uncertain by a few tenths of an eV. A shift's initial-state part is that of the core's Kohn–Sham level in the ground state, and its final-state part is the rest, which comes from how the hole is screened. Each binding energy is calculated as a difference from the same line in a gas, and put on an absolute scale by the measured Si 2p at 107.3 eV in SiH₄ (as given in Ozaki, arXiv:1607.05544, 2016), O 1s at 539.9 eV in H₂O (as given in Huang, J. Chem. Theory Comput., 20, 7990, 2024) and Mo 3d₅/₂ at 233.9 eV in Mo(C₅H₅)₂H₂ (as given in Wiebelhaus, Inorg. Chem.). A shift uses no measured value. Bader charges are our DFT code's, in r²SCAN, without the hole. Atoms keep their numbers in the clean stack. A depth counts from the plane that divides two layers, which an interface's own atoms can lie on either side of. Added atoms follow the last. A change is an atom's binding energy with the defect, less its own in the clean stack. Places in Å count from the defect's centre, with z across the layers.", "mean_lines_of_the_clean_stack": [{"line": "Mo 3d", "layer": "electrode", "inner_atoms": 15, "of_which_a_hole_counts_in_the_mean": 1, "shift_eV": "the zero", "Mo 3d₅/₂ binding energy from the Fermi level, eV": {"r²SCAN": 228.13, "LAK": 228.19, "PBEsol": 228.18}, "standard_deviation_of_their_initial_state_shifts_in_PBEsol_eV": 0.03}, {"line": "O 1s", "layer": "monoclinic HfO₂(010)", "inner_atoms": 32, "of_which_a_hole_counts_in_the_mean": 3, "shift_eV": "the zero", "O 1s binding energy from the Fermi level, eV": {"r²SCAN": 531.07, "LAK": 531.02, "PBEsol": 531.17}, "standard_deviation_of_their_initial_state_shifts_in_PBEsol_eV": 0.3, "part of the line that is screening by the other layers, in the continuum model, eV": -0.29}], "the_same_atoms_in_the_clean_stack": [{"atom": "O80", "place": "1.8 Å into the monoclinic HfO₂(010) from the electrode's outer plane at interface 1", "bonds_angstrom": {"Hf88": 2.103, "Hf84": 2.136, "Mo75": 2.222, "Mo68": 2.359}, "bader_charge": -1.32, "O 1s shift, eV": {"r²SCAN": -0.68, "LAK": -0.73, "PBEsol": -0.56}, "parts_of_PBEsol's_shift_eV": {"initial_state": 0.1, "final_state": -0.66}, "O 1s binding energy from the Fermi level, eV": {"r²SCAN": 530.4, "LAK": 530.29, "PBEsol": 530.61}, "its_gain_of_electrons_with_the_hole_in_r²SCAN": -0.03}, {"atom": "Mo57", "place": "2.2 Å into the electrode from the electrode's outer plane at interface 1", "bonds_angstrom": {"Mo75": 2.678, "Mo56": 2.687, "Mo70": 2.703, "Mo45": 2.714, "Mo58": 2.715, "Mo40": 2.738, "Mo54": 2.806, "Mo59": 2.814, "Mo71": 3.057, "Mo44": 3.138, "Mo60": 3.142, "Mo53": 3.161, "Mo74": 3.164, "Mo41": 3.186}, "bader_charge": 0.06, "Mo 3d shift, eV": {"r²SCAN": -0.03, "LAK": -0.02, "PBEsol": -0.05}, "parts_of_PBEsol's_shift_eV": {"initial_state": -0.06, "final_state": 0.01}, "Mo 3d₅/₂ binding energy from the Fermi level, eV": {"r²SCAN": 228.1, "LAK": 228.17, "PBEsol": 228.14}}], "with_the_defect": [{"place": "0.4 Å into the electrode from the electrode's outer plane at interface 1", "new_bonds_angstrom": {"Mo57–Si256": 2.47, "Mo58–Si256": 2.84, "Mo59–Si256": 2.83, "Mo60–Si256": 2.51, "Mo63–O245": 2.36, "Mo68–Si256": 2.61, "Mo69–O244": 2.27, "Mo70–O76": 2.36, "Mo70–Si256": 3.05, "Mo71–Si256": 2.71, "Mo73–O244": 2.1, "Mo74–Si256": 2.59, "O76–Hf86": 2.05, "Hf90–O244": 2.15}, "broken_bonds_angstrom": {"Mo63–O76": 4.37, "Mo67–O81": 3.3, "Mo70–O244": 3.41, "Mo73–O245": 3.57, "O76–Hf87": 4.27, "Hf86–O244": 3.11, "Hf88–O244": 4.37}, "atoms_with_a_hole": [{"atom": "Si256", "which": "added", "place": "0.4 Å into the electrode from the electrode's outer plane at interface 1", "bonds_angstrom": {"Mo57": 2.474, "Mo60": 2.507, "Mo74": 2.59, "Mo68": 2.614, "Mo71": 2.71, "Mo59": 2.831, "Mo58": 2.842, "Mo70": 3.053}, "bader_charge": -0.44, "Si 2p binding energy from the Fermi level, eV": {"r²SCAN": 99.15, "LAK": 99.18, "PBEsol": 99.4}}, {"atom": "O80", "which": "2.8 Å from the defect's centre", "place": "2.0 Å into the monoclinic HfO₂(010) from the electrode's outer plane at interface 1", "bonds_angstrom": {"Hf88": 2.0, "Hf84": 2.074, "Mo68": 2.202}, "bond_angles_degrees": [89, 106, 155], "bader_charge": -1.28, "O 1s shift, eV": {"r²SCAN": -0.97, "LAK": -1.06, "PBEsol": -0.82}, "parts_of_PBEsol's_shift_eV": {"initial_state": -0.25, "final_state": -0.57}, "O 1s binding energy from the Fermi level, eV": {"r²SCAN": 530.1, "LAK": 529.96, "PBEsol": 530.35}, "its_gain_of_electrons_with_the_hole_in_r²SCAN": -0.03, "change_eV": {"r²SCAN": -0.3, "LAK": -0.33, "PBEsol": -0.26}, "parts_of_PBEsol's_change_eV": {"initial_state": -0.35, "final_state": 0.09}}, {"atom": "Mo57", "which": "bonded to the added Si", "place": "2.3 Å into the electrode from the electrode's outer plane at interface 1", "bonds_angstrom": {"Si256": 2.474, "Mo40": 2.615, "Mo56": 2.653, "Mo45": 2.699, "Mo58": 2.742, "Mo54": 2.758, "Mo70": 2.768, "Mo59": 2.824, "Mo44": 3.06, "Mo71": 3.074, "Mo41": 3.113, "Mo53": 3.115, "Mo74": 3.151}, "bader_charge": 0.01, "Mo 3d shift, eV": {"r²SCAN": -0.2, "LAK": -0.18, "PBEsol": -0.2}, "parts_of_PBEsol's_shift_eV": {"initial_state": -0.19, "final_state": -0.01}, "Mo 3d₅/₂ binding energy from the Fermi level, eV": {"r²SCAN": 227.94, "LAK": 228.0, "PBEsol": 227.99}, "change_eV": {"r²SCAN": -0.16, "LAK": -0.17, "PBEsol": -0.15}, "parts_of_PBEsol's_change_eV": {"initial_state": -0.13, "final_state": -0.02}}], "near_atoms_angstrom": {"Si256": [0.0, 0.0, 0.0], "Mo57": [1.18, -1.03, -1.92], "Mo60": [-1.36, 1.06, -1.82], "Mo74": [-0.16, -2.53, 0.5], "Mo68": [0.21, 2.55, 0.51], "Mo71": [2.61, 0.71, 0.17], "O80": [0.01, 1.43, 2.39], "Mo59": [-1.58, -1.62, -1.7], "Mo58": [1.36, 1.7, -1.82], "O76": [0.89, -1.66, 2.25], "Mo70": [2.38, -1.86, 0.43], "Mo63": [-2.98, -0.57, 0.53], "Mo72": [-2.52, 2.06, 0.36], "O81": [-2.58, 0.85, 2.01], "O245": [-1.94, -2.35, 1.68], "Hf88": [-0.13, -0.22, 3.52], "Mo45": [-0.12, 0.03, -4.03]}, "PBEsol's initial-state changes of the near atoms' lines, with no hole, eV": {"Mo57 3d": -0.13, "Mo60 3d": -0.1, "Mo74 3d": 0.03, "Mo68 3d": 0.11, "Mo71 3d": -0.11, "O80 1s": -0.35, "Mo59 3d": 0.05, "Mo58 3d": 0.05, "O76 1s": -0.31, "Mo70 3d": -0.05, "Mo63 3d": -0.15, "Mo72 3d": 0.13, "O81 1s": -0.86, "O245 1s": -0.01, "Hf88 4f": 0.11, "Mo45 3d": -0.01}}], "agreement_of_the_functionals_on_the_changes": {"margin": 0.1, "all methods": {"on_each_atom's_sign": {"agree": 2, "disagree": 0}, "on_each_pair's_order": {"agree": 1, "disagree": 0}}, "LAK against r²SCAN": {"on_each_atom's_sign": {"agree": 2, "disagree": 0}, "on_each_pair's_order": {"agree": 1, "disagree": 0}, "mean_difference": -0.02, "mean_absolute_difference_as_percent_of_the_mean_size": 8.7, "mean_absolute_difference_in_changes_between_atoms_as_percent_of_their_mean_size": 14.3}, "PBEsol against r²SCAN": {"on_each_atom's_sign": {"agree": 2, "disagree": 0}, "on_each_pair's_order": {"agree": 1, "disagree": 0}, "mean_difference": 0.025, "mean_absolute_difference_as_percent_of_the_mean_size": 10.9, "mean_absolute_difference_in_changes_between_atoms_as_percent_of_their_mean_size": 21.4}}, "median minutes for one hole on 32 CPUs, with each functional starting from the last one's orbitals": {"PBEsol": 13.5, "r²SCAN": 8.1, "LAK": 9.2}, "run_times": ["single points of the ground state in VASP, in PBEsol, then r²SCAN, then LAK, 2 runs (255 atoms): 2,354 to 2,489 s each on 32 vCPUs (AMD EPYC).", "single points with a core hole in VASP, in PBEsol, then r²SCAN, then LAK, 9 runs (255 atoms): 1,213 to 2,530 s each on 32 vCPUs (AMD EPYC)."]}